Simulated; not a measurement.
{"formula": "Nd2Co(SO4)2(TeO3)2", "space_group": "P-1", "property": "lattice thermal conductivity", "of": {"temperature_K": 300}, "method": {"name": "the phonons' Boltzmann equation with three-phonon, four-phonon and isotope scattering but none by spins, and wave-like tunnelling between branches, on forces from r²SCAN+U", "program": "Our DFT code, and phono3py 4.13, with our own scripts for the force constants, the four-phonon rates and the isotopes' scattering", "known_error": "In our test of r²SCAN near 300 K on 44 crystals that are bonded in three dimensions, it lay typically 13% above single crystals' measured values and 50% above polycrystals', and one in ten was off by a factor of 2. None of those was a metal or a magnet, or held hydrogen. Our first tests had four-phonon rates from the quartic constants alone. With this record's method, on r²SCAN's or r²SCAN+rVV10's forces from our DFT code, 68 crystals' conductivities near 300 K lay a median of 12% above their measured values, and missed them by a factor of 1.3 on average. Most of those have no molecular ion."}, "notes": ["The crystal is taken as perfectly ordered, and any mixing of its elements on one kind of site, as in a solid solution, would usually lower the conductivity, and greatly if their masses differ widely.", "The conductivity is a mean over directions, for the perfect lattice as it is at 0 K, whether or not that survives to this temperature.", "The force constants were fitted to the forces in 142 randomly displaced supercells, with Born charges found by perturbation theory in our DFT code with PBEsol+U, on the crystal as relaxed in that, with a U of 3.32 eV on Co.", "The forces are those of the ferromagnetic state that was calculated, at 0 K. Heat that the spins carry is left out, and so is their scattering of phonons. That scattering would lower the lattice's part, above all where the spins are disordered. In our test at 300 K, MnF₂, MnO and MnTe, and NiO and Fe₂O₃ with a U, came out at 0.7 to 1.4 times their measured conductivities, but Cr₂O₃ at 3.4 times.", "The strongest bonds set the cubic forces' share, which says little of a loosely held atom.", "The carriers' medians are weighted by the heat that each mode carries, and that of the free path needn't be the product of the other two. These medians follow whichever modes still carry the heat, so more scattering can raise them.", "Branches are counted from the lowest at each wavevector.", "The phonons' mesh has 315 wavevectors, and a listed mode's share of the heat is that of all its equivalent wavevectors together. The modes nearest Γ also stand for the longer waves that the mesh misses, so their shares, and those of the lowest frequencies, depend on the mesh.", "Tunnelling between branches is in the conductivity, and is left out of the shares of the heat and of the medians.", "The 4f levels of Nd, which scatter phonons and hold heat in a real crystal, are left out.", "An element's sites are numbered in the order in which the structure lists them.", "The heat capacity and the diffusivity too are the vibrations' alone.", "Wavevectors q are in the reciprocal axes of the conventional cell.", "Our tests of these vibrations against measurement had no crystal with a partly filled 4f shell in the core.", "The values leave out spin–orbit coupling.", "The remaining notes are on the crystal's structure and ground state.", "Nd is calculated as trivalent, with its 4f electrons held in the core, so their moment and levels are left out. Its PAW file is pslibrary's, regenerated with an added f projector that was set by agreement with VASP.", "VASP's runs for spin–orbit coupling didn't start from the ground state's filling of the orbitals, and with a U they may have ended in others.", "In our tests on oxides, the gap in r²SCAN with a U missed measured ones by 0.5 eV on average, and was about as often too wide as too narrow.", "The ground state's values with spin–orbit coupling are our DFT code's without it, plus the changes that VASP finds in r²SCAN+U, since our DFT code can't add it with our PAW files that hold 4f electrons in the core.", "r²SCAN+U can choose the wrong magnetic order, or give one to a crystal that really has none."], "caution": "Some of these results are doubtful; see the notes after them.", "structure": {"cell": {"a": 5.381, "b": 7.978, "c": 8.253, "alpha": 64.88, "beta": 72.52, "gamma": 86.88}, "sites": [["Nd", "2i", 0.092, 0.2499, 0.518], ["Co", "1a", 0, 0, 0], ["Te", "2i", 0.4777, 0.7347, 0.1542], ["S", "2i", 0.2162, 0.7519, 0.7537], ["O", "2i", 0.0662, 0.5959, 0.7656], ["O", "2i", 0.1183, 0.7806, 0.9257], ["O", "2i", 0.179, 0.919, 0.5883], ["O", "2i", 0.2519, 0.9241, 0.1616], ["O", "2i", 0.2554, 0.5694, 0.3897], ["O", "2i", 0.2824, 0.1891, 0.7606], ["O", "2i", 0.4958, 0.7206, 0.7201]], "relaxed_in": "r²SCAN+U (U = 2.3 eV on Co)", "starting_structure": "a calculated one from the Materials Project"}, "values": {"conductivity_W_per_m_K": 2.1, "conductivity_by_axis_W_per_m_K": {"a": 2.8, "b": 1.7, "c": 1.7}, "principal_conductivities_W_per_m_K": [1.6, 1.8, 2.8], "isotopically_pure_conductivity_W_per_m_K": 2.1, "conductivity_in_100_nm_grains_W_per_m_K": 1.7, "conductivity_by_axis_within_one_100_nm_grain_W_per_m_K": {"a": 2.2, "b": 1.4, "c": 1.4}, "frequency_below_which_heat_is_carried_in_100_nm_grains_cm-1": {"50%": 47, "90%": 188}, "percent_of_heat_by_the_lowest_three_branches_in_100_nm_grains": 66, "lattice_thermal_diffusivity_mm2_per_s": 1.0, "isochoric_heat_capacity_MJ_per_m3_K": 2.03, "heat_carriers": {"median_free_path_nm": 19, "median_speed_km_per_s": 2.3, "median_lifetime_ps": 8.0, "percent_of_heat_capacity_that_carries_half_the_heat": 0.93}, "frequency_below_which_heat_is_carried_cm-1": {"50%": 41, "90%": 154}, "percent_of_heat_by_frequency_cm-1": {"0 to 50": 62, "50 to 100": 21, "100 to 150": 7, "150 to 200": 3, "200 to 250": 2, "250 to 300": 2, "over 300": 4}, "percent_of_heat_by_branch": {"1": 27, "2": 28, "3": 18, "4": 4, "5": 2, "6": 2, "7 to 63": 19}, "modes_that_carry_the_most_heat": [{"branch": 3, "at": "q = (0, 1/7, 0)", "equivalent_wavevectors": 2, "frequency_cm-1": 29, "speed_km_per_s": 4.3, "lifetime_ps": 21, "percent_of_heat": 2.9}, {"branch": 3, "at": "q = (1/9, 0, 0)", "equivalent_wavevectors": 2, "frequency_cm-1": 34, "speed_km_per_s": 4.3, "lifetime_ps": 14, "percent_of_heat": 2.1}, {"branch": 2, "at": "q = (1/9, 1/7, 1/5)", "equivalent_wavevectors": 2, "frequency_cm-1": 24, "speed_km_per_s": 2.5, "lifetime_ps": 36, "percent_of_heat": 1.9}, {"branch": 3, "at": "q = (0, 0, 1/5)", "equivalent_wavevectors": 2, "frequency_cm-1": 35, "speed_km_per_s": 3.5, "lifetime_ps": 16, "percent_of_heat": 1.9}, {"branch": 2, "at": "q = (1/9, 0, 1/5)", "equivalent_wavevectors": 2, "frequency_cm-1": 22, "speed_km_per_s": 2.6, "lifetime_ps": 31, "percent_of_heat": 1.8}, {"branch": 2, "at": "q = (1/9, 0, 0)", "equivalent_wavevectors": 2, "frequency_cm-1": 19, "speed_km_per_s": 2.7, "lifetime_ps": 31, "percent_of_heat": 1.8}, {"branch": 1, "at": "q = (0, 1/7, 0)", "equivalent_wavevectors": 2, "frequency_cm-1": 8, "speed_km_per_s": 2.4, "lifetime_ps": 42, "percent_of_heat": 1.8}, {"branch": 3, "at": "q = (0, 1/7, 1/5)", "equivalent_wavevectors": 2, "frequency_cm-1": 38, "speed_km_per_s": 4.0, "lifetime_ps": 10, "percent_of_heat": 1.5}], "heat_capacity_weighted_anharmonic_linewidth_percent_of_frequency": 2.3, "cubic_forces_at_classical_thermal_displacements_percent_of_harmonic": 14, "four_phonon_percent_of_heat_carrying_phonons_scattering": 9, "tunnelling_percent_of_conductivity": 12}, "ground_state": {"method": "r²SCAN+U", "program": "our DFT code", "energy_above_hull_meV_per_atom": 0, "magnetic_order_without_4f_moments": "ferromagnetic", "kind_of_order_is_decided_in_this_method": false}, "notes_on_the_results": {"notes": ["Those differ slightly, which adds to the error of any difference between the runs, and can by itself fail a check.", "The isotopes' scattering is by Tamura's formula, with each atom's density of modes from our own sum over 15,873 wavevectors, in place of phono3py's widths.", "The four-phonon rates are our own sum of the golden rule. Beside the quartic constants, their amplitude has the cubic ones in second order, which cancel much of the quartic term where stiff bonds swing.", "Resonances, which the three-phonon rates already count, are subtracted from the four-phonon ones, and a rate that then falls below zero is set to zero.", "The direction of the lowest principal value lies 27° from c.", "The conductivity would be 9% higher without four-phonon scattering, and 1% lower in the relaxation-time approximation.", "Our own correction for the longest sound waves, which phono3py's mesh samples poorly, gives 13% of the conductivity.", "The grains' walls are taken to scatter every phonon. The conductivity in grains includes 0.25 W/(m K) of tunnelling, which was calculated again with the walls' scattering added to the modes' widths. The values by axis within one grain include tunnelling.", "Tunnelling isn't calculated again for the mean values without four-phonon scattering and with one isotope of each element, but is held at 0.25 W/(m K).", "By the fitted force constants, the lowest optical mode at Γ is 53 cm⁻¹, with 58% of its kinetic energy on O (27% on O1 and 26% on O7) and 25% on Nd; and the lowest mode of the waves that double the cell, at q = (0, 1/2, 0), is 17 cm⁻¹, moving the atoms mostly along a, with 33% of its kinetic energy on Nd, 32% on O (10% on O1), 20% on Te and 10% on S. Under 40 cm⁻¹ the fit can be off by tens of cm⁻¹, and can hide a weak instability. A mode can be low because its atoms are heavy, so these shares needn't show which atom is held most loosely.", "A separate calculation of its harmonic spectrum, by frozen waves, found no imaginary mode at its own wavevectors.", "The remaining notes are on the crystal's structure and ground state.", "The magnetic order is undecided, since the lowest states are too close to rank with confidence.", "The gap depends on the order: in r²SCAN+U and on the same k-points, another state, with opposed spins and no net moment, has a gap that is 0.10 eV wider."]}, "run_times": {"this_property": ["Drawing of randomly displaced supercells: 3 s on 4 vCPUs (Intel Xeon).", "Our DFT code, r²SCAN+U single point, 144 runs (spin-polarised): from 21 s (63 atoms, 4 k-points) to 7.8 min (105 atoms, 6 k-points) on 16 vCPUs, summing to 3.3 h.", "Our DFT code, r²SCAN+U single point, 2 runs (63 atoms, spin-polarised): 3.2 min (6 k-points) and 9.9 min (4 k-points) on 16 vCPUs (AMD EPYC).", "Our DFT code, PBEsol+U single point, 4 runs (21 atoms, spin-polarised): from 18 s (24 k-points, light settings) to 4.4 min (36 k-points) on 4 vCPUs (AMD EPYC), summing to 5.9 min.", "Our DFT code, PBEsol+U single point (21 atoms, 160 k-points, spin-polarised): 91 s on 16 vCPUs (AMD EPYC).", "Our DFT code, PBEsol+U search for the lowest filling of the orbitals, 2 runs (21 atoms, 12 k-points, spin-polarised, light settings): 21 s to 2.5 min each on 4 vCPUs (AMD EPYC).", "Our DFT code, PBEsol+U relaxation (21 atoms, 36 k-points, spin-polarised, 20 steps): 4.5 min on 16 vCPUs (AMD EPYC).", "Our DFT code, PBEsol+U single point with band energies, 3 runs (21 atoms, 160 k-points, spin-polarised): from 50 s (bands at 15 k-points) to 69 s (bands at 151 k-points) on 16 vCPUs (AMD EPYC), summing to 3.0 min.", "Our DFT code, PBEsol+U DFPT permittivity and Born charges with their ground state (21 atoms, 45 k-points, spin-polarised): 3.4 min on 16 vCPUs (AMD EPYC).", "phono3py and our own script, phonon Boltzmann transport with three-phonon scattering and randomly sampled four-phonon processes, after a fit of force constants to given forces (21 atoms, 315 three-phonon q-points): 18 min on 16 vCPUs (AMD EPYC).", "Together these used 65 vCPU-hours."]}}